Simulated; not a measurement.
{"guest": "Co", "face": "Al(111)", "about": "Co in place of Al, from the face inwards. That bears on whether it gathers at the face of a growing film of Al, or is buried in it.", "method": "Plane-wave PAW DFT in VASP 6.6.1, with its usual datasets at 450 eV. rev-vdW-DF2 made the structures, from the proposals of the learned potential PET-MAD. RPBE, BEEF-vdW and r²SCAN+rVV10 are single points on those, with all lengths scaled to each one's own lattice. The face is an ideal one, in a small cell with no other defect, and energies are electronic unless they say otherwise. The slab is Al42, 11.7 Å thick with its lowest 14 atoms held, in a cell of 0.49 nm² by 25.2 Å. Its k-mesh is 3×3 for structures and 7×7 for energies, which are extrapolated from a Gaussian smearing of 0.2 eV, and have a dipole correction. The guest's runs have spin, starting with a moment on the guest or from another method's orbitals, and rev-vdW-DF2's nonlocal term has its form for spin. Against rev-vdW-DF2's, lengths are +0.6% in RPBE, -0.4% in BEEF-vdW, -1.3% in r²SCAN+rVV10. The guest is counted from ferromagnetic solid Co, and the atom that it replaces from solid Al.", "search": "One Al atom was replaced in each of 3 of its planes. At each site, PET-MAD relaxed 32 starts up to 1.5 Å off the site, and DFT the lowest one or two that stayed within 2.4 Å of it and left the other atoms on theirs. Any structure in which whole planes of the film had slid was set aside, even if lower, since these values are for the unfaulted film. The guest may be lower between the atoms, on top of the face, or where a neighbour has filled the site, none of which is sought here, and nor is any barrier.", "known_errors": ["Our check against measurements, mostly quoted ones, had only lone atoms in pure metals, with no halogen and only two on a lattice site. It added the interstitials' zero-point energies. For the deepest H's energy against the enthalpy of solution in the bulk, in 14 cases (H), rev-vdW-DF2 was off by a mean 0.11 eV (24% of their mean size), and by 21% in the changes between them, which met our mark. The first figure is 42% in RPBE, 52% in BEEF-vdW and 23% in r²SCAN+rVV10. For the face's state against the deepest, beside the enthalpy of segregation, in 15 cases (C, S, Si and H), rev-vdW-DF2 was off by a mean 0.29 eV (23% of their mean size), and by 56% in the changes between them, which missed our mark. The first figure is 25% in RPBE, 25% in BEEF-vdW and 30% in r²SCAN+rVV10. Those on a lattice site were off by 0.70 eV (50%) and 0.75 eV (79%), against measurements that we had marked beforehand as weak.", "In random samples, the differences between a case's states and tops moved by a mean 0.01 eV (1% of their mean size) and at most 0.10 eV, in 174 cases, with two more k-points each way in rev-vdW-DF2. Lone atoms' formation energies then moved by a mean 0.01 eV (1% of their mean size) and at most 0.14 eV, in 171 cases. The Bader charges' grid wasn't tested.", "Our DFT code, a second code with its own datasets, differed on the energies between states and tops by a mean 0.02 eV (1% of their mean size) and at most 0.14 eV, in 122 cases, and in r²SCAN+rVV10 by a mean 0.02 eV (1% of their mean size) and at most 0.15 eV, in 122 cases. It didn't repeat the formation energies.", "On lattice sites, a larger slab moved those differences in rev-vdW-DF2 by a mean 0.11 eV (13% of their mean size) and at most 0.53 eV, in 18 cases, and the formation energies by a mean 0.09 eV (5% of their mean size) and at most 0.59 eV, in 20 cases.", "Between the atoms, a larger slab moved those differences in rev-vdW-DF2 by a mean 0.08 eV (4% of their mean size) and at most 0.37 eV, in 9 cases, and the formation energies by a mean 0.05 eV (4% of their mean size) and at most 0.20 eV, in 9 cases.", "With three times the starts, on the same potential, 1 of 119 states and 1 of 15 tops were new or over 0.05 eV lower."], "sites": [{"site_under_the_outermost_atoms_Å": 0.0, "the_guest_lies": "in the site", "formation_energy_eV": {"rev-vdW-DF2": -0.22, "RPBE": -0.28, "BEEF-vdW": -0.35, "r²SCAN+rVV10": -0.07, "range": "0.28 eV, 122% of their mean size", "signs": "agree"}, "energy_over_that_at_4.7_Å_eV": {"rev-vdW-DF2": 0.3, "RPBE": 0.27, "BEEF-vdW": 0.26, "r²SCAN+rVV10": 0.28, "range": "0.04 eV, 14% of their mean size", "signs": "agree"}, "in_rev-vdW-DF2": {"move_off_the_site_Å": 0.44, "height_over_the_clean_face's_outermost_atoms_Å": -0.44, "nearest_neighbours_Å": {"Al": [2.46, 2.46, 2.46, 2.77, 2.78, 2.79, 2.8, 2.8, 2.81]}, "bader_charge_e": -1.56, "largest_move_of_a_film_atom_Å": 0.15, "it_and_its_neighbours_Å": "Co 0.00 0.00 -0.44; Al 0.49 -1.53 -2.30; Al 1.08 1.19 -2.30; Al -1.57 0.34 -2.30; Al 2.07 -1.79 0.01; Al -2.60 -0.89 0.01; Al 0.52 2.70 0.01; Al -0.55 -2.70 0.06; Al 2.61 0.89 0.06; Al -2.07 1.83 0.05"}}, {"site_under_the_outermost_atoms_Å": 2.4, "the_guest_lies": "in the site", "formation_energy_eV": {"rev-vdW-DF2": -0.39, "RPBE": -0.43, "BEEF-vdW": -0.5, "r²SCAN+rVV10": -0.24, "range": "0.26 eV, 67% of their mean size", "signs": "agree"}, "energy_over_that_at_4.7_Å_eV": {"rev-vdW-DF2": 0.13, "RPBE": 0.12, "BEEF-vdW": 0.12, "r²SCAN+rVV10": 0.1, "range": "0.03 eV, 26% of their mean size", "signs": "agree"}, "in_rev-vdW-DF2": {"move_off_the_site_Å": 0.15, "height_over_the_clean_face's_outermost_atoms_Å": -2.54, "nearest_neighbours_Å": {"Al": [2.63, 2.64, 2.64, 2.75, 2.75, 2.77, 2.78, 2.79, 2.79, 2.88, 2.91, 2.95]}, "bader_charge_e": -1.12, "largest_move_of_a_film_atom_Å": 0.14, "it_and_its_neighbours_Å": "Co 0.00 0.00 -2.54; Al -1.54 0.32 -4.65; Al 1.08 1.17 -4.64; Al 0.51 -1.52 -4.64; Al -2.08 1.79 -2.37; Al -2.58 -0.94 -2.41; Al 0.52 2.71 -2.42; Al -0.49 -2.73 -2.37; Al 2.63 0.90 -2.37; Al 2.13 -1.81 -2.41; Al -0.46 1.47 -0.11; Al -1.01 -1.19 -0.09; Al 1.58 -0.34 -0.08"}}, {"site_under_the_outermost_atoms_Å": 4.7, "the_guest_lies": "in the site", "formation_energy_eV": {"rev-vdW-DF2": -0.52, "RPBE": -0.55, "BEEF-vdW": -0.62, "r²SCAN+rVV10": -0.35, "range": "0.27 eV, 53% of their mean size", "signs": "agree"}, "in_rev-vdW-DF2": {"move_off_the_site_Å": 0.22, "height_over_the_clean_face's_outermost_atoms_Å": -4.92, "nearest_neighbours_Å": {"Al": [2.69, 2.69, 2.69, 2.75, 2.76, 2.76, 2.78, 2.78, 2.78, 2.78, 2.79, 2.79]}, "bader_charge_e": -1.07, "largest_move_of_a_film_atom_Å": 0.28, "it_and_its_neighbours_Å": "Co 0.00 0.00 -4.92; Al -1.56 0.32 -7.09; Al 0.51 -1.51 -7.09; Al 1.06 1.20 -7.09; Al -1.06 -1.18 -2.67; Al -0.49 1.51 -2.67; Al 1.56 -0.33 -2.66; Al -2.09 1.82 -4.83; Al -0.52 -2.73 -4.83; Al -2.63 -0.90 -4.85; Al 2.63 0.92 -4.83; Al 2.11 -1.82 -4.85; Al 0.54 2.74 -4.85"}}], "doubts": ["Some of these results are doubtful; see the notes after them."], "notes_on_the_results": {"doubts": ["The state at 0.0 Å has almost no net moment in rev-vdW-DF2, RPBE, BEEF-vdW and r²SCAN+rVV10, and a second start, from scratch, found no lower state.", "The state at 2.4 Å has almost no net moment in rev-vdW-DF2, RPBE, BEEF-vdW and r²SCAN+rVV10, and a second start, from scratch, found no lower state.", "The state at 4.7 Å has almost no net moment in rev-vdW-DF2, RPBE, BEEF-vdW and r²SCAN+rVV10, and a second start, from scratch, found no lower state."]}, "run_times": ["rev-vdW-DF2 single points on a crystal at several volumes in VASP, 2 runs (1 to 2 atoms): 364 to 432 s each on 16 vCPUs (AMD EPYC).", "RPBE single points on a crystal at several volumes in VASP, 2 runs (1 to 2 atoms): 19 to 76 s each on 16 vCPUs (AMD EPYC).", "BEEF-vdW single points on a crystal at several volumes in VASP, 2 runs (1 to 2 atoms): 347 to 399 s each on 16 vCPUs (AMD EPYC).", "r²SCAN+rVV10 single points on a crystal at several volumes in VASP, 2 runs (1 to 2 atoms): 100 to 214 s each on 16 vCPUs (AMD EPYC).", "a search with the learned potential PET-MAD, 4 runs (42 atoms): 40 to 67 s each on 16 vCPUs (AMD EPYC).", "rev-vdW-DF2 relaxation of a slab in VASP, with the learned potential PET-MAD choosing the steps, 5 runs (42 atoms): 345 to 688 s each on 16 vCPUs (AMD EPYC).", "rev-vdW-DF2 single point on a slab in VASP, with Bader's charges by critic2, 4 runs (42 atoms): 492 to 996 s each on 16 vCPUs (AMD EPYC, Intel Xeon).", "RPBE, BEEF-vdW and r²SCAN+rVV10 single points on a slab in VASP, 4 runs (42 atoms): 1,180 to 4,404 s each on 16 vCPUs (AMD EPYC).", "rev-vdW-DF2 test for spin in VASP (42 atoms): 405 s on 16 vCPUs (AMD EPYC).", "rev-vdW-DF2 single point on a slab in VASP, as a second start for a guest's moment, 3 runs (42 atoms): 619 to 818 s each on 32 vCPUs (AMD EPYC).", "RPBE single point on a slab in VASP, as a second start for a guest's moment, 3 runs (42 atoms): 567 to 1,393 s each on 32 vCPUs (AMD EPYC, Intel Xeon).", "BEEF-vdW single point on a slab in VASP, as a second start for a guest's moment, 3 runs (42 atoms): 461 to 1,024 s each on 32 vCPUs (AMD EPYC, Intel Xeon).", "r²SCAN+rVV10 single point on a slab in VASP, as a second start for a guest's moment, 3 runs (42 atoms): 1,902 to 4,673 s each on 32 vCPUs (AMD EPYC, Intel Xeon)."]}